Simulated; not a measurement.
{"formula": "MgCoMn3O8", "space_group": "R-3m", "property": "orbital make-up of the electronic states", "method": {"name": "r²SCAN+U (U = 2.3 eV on Co and 1.7 eV on Mn), with Löwdin's projections of the states", "program": "our DFT code", "known_error": "In our tests on eleven compounds of Cr to Ni, VASP's U, which acts on other orbitals than our DFT code's, gave the d states 1 to 9 points more of the valence edge, in one made the lowest empty state another band's, and moved the d states' centre up by up to 0.4 eV and the anion's p down by up to 0.6 in the five where those were compared, while another choice of orbitals often changes a share by 10 to 60% of itself."}, "notes": ["Our DFT code projects the states on free atoms' orbitals, made orthogonal by Löwdin's method, and our own script averages over energy, so counts and shares are approximate.", "A shell's centre is the mean energy of the middle 80% of its filled states, over all its element's atoms, and its marks are the means around their 10% and 90% points. Its count includes its share of the bonds, so a formally empty shell has one too.", "What a shell has below the lowest energy that is counted, as in the 2s bands of N, O and F, is left out, so its count can be short.", "Energies are from the valence-band top, and states are counted down to −12 eV. A shell may have gaps between its marks, so its centre is a mean and needn't be a level. Weight in a distant band can pull a mark far out, and the centre too.", "The U lowers the filled states of the shell that it acts on and raises the empty ones, so these figures depend on its size.", "The shares of the highest filled and the lowest empty state are means over any states that are degenerate with them. Those within 0.3 eV can differ, since a flatter band nearby can outweigh that state.", "The rest of the states lies in shells that aren't named, such as most elements' outer s, or in no orbital, as between the atoms. Most metals' empty p shells aren't projected on, so their neighbours' counts and shares take in part of that weight.", "The remaining notes are on the crystal's structure and ground state.", "In our tests on oxides, the gap in r²SCAN with a U missed measured ones by 0.5 eV on average, and was about as often too wide as too narrow.", "r²SCAN+U can choose the wrong magnetic order, or give one to a crystal that really has none."], "caution": "The crystal's structure or ground state is in some doubt; see the notes after the results.", "values": {"filled_shells": {"Co 3d": {"electrons_per_atom": 7.2, "centre_eV": -2.43, "lower_mark_eV": -5.2, "upper_mark_eV": -0.2}, "Mn 3d": {"electrons_per_atom": 4.8, "centre_eV": -4.29, "lower_mark_eV": -6.3, "upper_mark_eV": -1.8}, "O 2p": {"electrons_per_atom": 5.0, "centre_eV": -3.29, "lower_mark_eV": -5.6, "upper_mark_eV": -1.2}}, "shares_within_0.3_eV_of_the_valence_band_top_percent": {"Co 3d": 64, "O 2p": 33, "Mn 3d": 2, "the rest": 1}, "shares_within_0.3_eV_of_the_conduction_band_bottom_percent": {"Mn 3d": 51, "O 2p": 41, "Co 3d": 2, "the rest": 7}, "shares_of_the_highest_filled_state_percent": {"Co 3d": 66, "O 2p": 32, "the rest": 1}, "shares_of_the_lowest_empty_state_percent": {"Mn 3d": 54, "O 2p": 36, "Co 3d": 2, "the rest": 8}, "other_spins_edge_below_the_valence_band_top_eV": 0.18, "other_spins_edge_above_the_conduction_band_bottom_eV": 0.55, "top_and_bottom_have_opposite_spins": false}, "structure": {"cell": {"a": 5.789, "c": 14.727}, "sites": [["Mg", "3a", 0, 0, 0], ["Co", "3b", 0, 0, 0.5], ["Mn", "9e", 0.5, 0, 0], ["O", "6c", 0, 0, 0.2674], ["O", "18h", 0.1544, 0.8456, 0.5982]], "relaxed_in": "r²SCAN+U (U = 2.3 eV on Co and 1.7 eV on Mn)", "starting_structure": "a calculated one from the Materials Project"}, "ground_state": {"method": "r²SCAN+U", "program": "our DFT code", "energy_above_hull_meV_per_atom": 51, "magnetic_order": "ferrimagnetic"}, "notes_on_the_results": {"notes": ["The remaining notes are on the crystal's structure and ground state.", "The crystal's relaxation began in space group C2/m with 13 atoms in the primitive cell, and ended within 0.03 Å of the higher symmetry of space group R-3m.", "The electrons with a U may settle in several states, and this is the lowest that a search found in this cell."]}, "run_times": {"this_property": ["Our DFT code, r²SCAN+U single point with density of states (13 atoms, 180 k-points, 1,584-point k-mesh for the density of states, spin-polarised): 68 s on 16 vCPUs (Intel Xeon)."]}}